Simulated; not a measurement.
{"formula": "HfCu2P2", "space_group": "P-3m1", "property": "orbital make-up of the electronic states", "method": {"name": "r²SCAN, with Löwdin's projections of the states", "program": "our DFT code", "known_error": "In our tests on 61 crystals, our DFT code and VASP agreed within 0.05 eV on a centre and 1 point on a share nine times in ten, but another choice of orbitals often changes a share by 10 to 60% of itself, and typically moves a centre by 0.1 eV, or by 0.3 for an early metal's d and 0.7 for a metal's p."}, "notes": ["Our DFT code projects the states on free atoms' orbitals, made orthogonal by Löwdin's method, and our own script averages over energy, so counts and shares are approximate.", "A shell's centre is the mean energy of the middle 80% of its filled states, over all its element's atoms, and its marks are the means around their 10% and 90% points. Its count includes its share of the bonds, so a formally empty shell has one too.", "Energies are from the Fermi level, and states are counted down to −12 eV, or −17 for Hf 5d and P 3p. A shell may have gaps between its marks, so its centre is a mean and needn't be a level. Weight in a distant band can pull a mark far out, and the centre too.", "Densities of states are of both spins, and are converged to about 5%, except beside narrow peaks and in dips. Those at the Fermi level are averaged over about 0.1 eV, so beside a steep edge they take in its tail.", "The rest of the states lies in shells that aren't named, such as most elements' outer s, or in no orbital, as between the atoms. Most metals' empty p shells aren't projected on, so their neighbours' counts and shares take in part of that weight.", "These states are calculated without spin–orbit coupling, which would split Hf 5d."], "structure": {"cell": {"a": 3.782, "c": 6.135}, "sites": [["Hf", "1a", 0, 0, 0], ["Cu", "2d", "1/3", "2/3", 0.3646], ["P", "2d", "1/3", "2/3", 0.7527]], "relaxed_in": "r²SCAN", "starting_structure": "a calculated one from the Materials Project"}, "values": {"filled_shells": {"Hf 5d": {"electrons_per_atom": 3.1, "centre_eV": -4.14, "lower_mark_eV": null, "upper_mark_eV": -1.3}, "Cu 3d": {"electrons_per_atom": 9.7, "centre_eV": -3.94, "lower_mark_eV": -5.4, "upper_mark_eV": -2.3}, "P 3p": {"electrons_per_atom": 4.1, "centre_eV": -4.64, "lower_mark_eV": -7.0, "upper_mark_eV": -1.4}}, "states_at_the_fermi_level_per_eV_per_atom": 0.1, "mean_states_per_eV_per_atom_in_ranges_from_the_fermi_level": {"−1.5 to 0 eV": 0.26, "−0.3 to 0 eV": 0.088, "0 to 0.3 eV": 0.11, "0 to 1.5 eV": 0.31}, "shares_at_the_fermi_level_percent": {"Hf 5d": 41, "P 3p": 32, "Cu 3d": 17, "the rest": 10}, "states_at_the_fermi_level_per_eV_per_atom_of_its_element": {"Hf 5d": 0.21, "Cu 3d": 0.043, "P 3p": 0.083}}, "ground_state": {"method": "r²SCAN", "program": "our DFT code", "energy_above_hull_meV_per_atom": 0, "magnetic_order": "none"}, "notes_on_the_results": {"notes": ["Part of Hf 5d lies far down, among the s bands, which pull its lower mark down to −9.9 eV, so that isn't given as a value.", "Within 1.5 eV of the Fermi level the density of states, per eV and atom and averaged over about 0.1 eV, is highest (0.73) at the lower end of that range. Within 1.5 eV of the Fermi level it is lowest (0.085) at −0.25 eV."]}, "run_times": {"this_property": ["Our DFT code, r²SCAN single point with density of states (5 atoms, 726 k-points, 4,400-point k-mesh for the density of states): 24 s on 4 vCPUs (AMD EPYC)."]}}